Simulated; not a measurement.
{"formula": "CaSnO3", "space_group": "Pnma", "property": "the elastic constants, and the bulk, shear and Young's moduli", "method": {"name": "small strains, starting from the crystal as relaxed in BEEF-vdW", "program": "VASP 6.6.1", "run_in": "BEEF-vdW", "as_run": ["VASP strained the relaxed crystal, in BEEF-vdW."], "in_general": "The cell is strained slightly along each independent direction, its atoms are relaxed, and the elastic constants are read from the stresses, in the ground state's own method and magnetic order. The moduli are Hill's means for a dense polycrystal at 0 K. They say how a perfect crystal gives at first, and nothing of when it yields or breaks. Our DFT code, VASP or ABINIT gives the forces and stresses, and our own scripts fit the constants to them. Outside our DFT code they also relax the atoms, and they correct VASP's stress for its cutoff."}, "notes": ["VASP strained the relaxed crystal, in BEEF-vdW."], "structure": {"cell": {"a": 5.762, "b": 8.019, "c": 5.595}, "sites": [["Ca", "4c", 0.052, 0.25, 0.4865], ["Sn", "4a", 0, 0, 0], ["O", "4c", 0.4572, 0.25, 0.6071], ["O", "8d", 0.2004, 0.5563, 0.6966]], "relaxed_in": "BEEF-vdW", "starting_structure": "a measured one from the Crystallography Open Database"}, "values": {"bulk_modulus_in_GPa": 138, "shear_modulus_in_GPa": 77, "Young's_modulus_in_GPa": 195}, "notes_on_the_results": {"notes": ["Elastic constants in GPa (atoms relaxed under strains of about 1%, x along a and y in the plane of a and b): C₁₁ = 257, C₁₂ = 83.4, C₁₃ = 95.5, C₂₂ = 236, C₂₃ = 81.7, C₃₃ = 229, C₄₄ = 71.0, C₅₅ = 76.5, C₆₆ = 86.2.", "A polycrystal, by Hill's mean: bulk modulus 138 GPa, shear modulus 77.3 GPa, Young's modulus 195 GPa, Poisson's ratio 0.26."]}, "run_times": {"this_calculation": ["The learned potential PET-OMat, finite-difference Hessian to precondition DFT's relaxation, 6 runs (20 atoms): 8 to 9 s each on 4 vCPUs (Intel Xeon), summing to 50 s.", "VASP, BEEF-vdW relaxation in a fixed cell for the elastic constants, 6 runs (20 atoms, 72 k-points): from 3.1 min (2 steps) to 5.5 min (3 steps) on 32 vCPUs, summing to 27 min.", "Together these used 14 vCPU-hours."]}}